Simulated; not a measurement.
{"formula": "MgHfAuIn", "space_group": "P4mm", "property": "electric field gradients and quadrupole couplings", "method": {"name": "r²SCAN", "program": "dft", "known_error": "These runs use's own PAW data, which differ from the ground state's."}, "notes": ["The gradients are for atoms at rest. Vzz is the tensor's principal value of largest size. A coupling is the size of eQVzz/h, for the isotope's tabulated quadrupole moment Q (Stone, IAEA, INDC(NDS)-0833, 2021).", "Spin–orbit coupling is left out, which can move the gradients at and beside Hf, Au and In. In our tests it moved some heavy elements' by next to nothing, and Bi's in Bi₂Se₃ by over half."], "caution": "Some of these results are doubtful; see the notes after them.", "values": {"sites": {"Mg": {"Vzz_1e21_V_per_m2": 0.27, "asymmetry": 0.0, "isotope": "25Mg", "quadrupole_coupling_size_MHz": 1.28, "highest_NQR_line_MHz": 0.385}, "Hf": {"Vzz_1e21_V_per_m2": 11.5, "asymmetry": 0.0, "isotope": "177Hf", "quadrupole_coupling_size_MHz": 939, "highest_NQR_line_MHz": 201}, "Au": {"Vzz_1e21_V_per_m2": 1.34, "asymmetry": 0.0, "Vzz_axis": "along c", "isotope": "197Au", "quadrupole_coupling_size_MHz": 17.7, "highest_NQR_line_MHz": 8.83}, "In": {"Vzz_1e21_V_per_m2": -5.24, "asymmetry": 0.0, "isotope": "115In", "quadrupole_coupling_size_MHz": 97.9, "highest_NQR_line_MHz": 16.3}}}, "structure": {"cell": {"a": 3.228, "c": 7.696}, "sites": [["Mg", "1a", 0, 0, 0], ["Hf", "1a", 0, 0, 0.448], ["Au", "1b", 0.5, 0.5, 0.2118], ["In", "1b", 0.5, 0.5, 0.7198]], "relaxed_in": "r²SCAN", "starting_structure": "a calculated one from the Alexandria database"}, "ground_state": {"method": "r²SCAN", "program": "dft", "energy_above_hull_meV_per_atom": 66, "magnetic_order": "none"}, "notes_on_the_results": {"notes": ["By Löwdin's projections in the DFT code, Au's d orbitals hold 9.65 electrons, and dxy + dx²−y² − (dxz + dyz)/2 − dz² is +0.02, with z along the axis of Vzz. These counts move charge from anions to cations, so they compare only between sites with like neighbours, and to about 0.03 electron. A positive imbalance makes Vzz more positive, but uneven p orbitals, which aren't counted, often outweigh it.", "The gradient at Au is less sure than the known error says. Those of linear gold(I) were 11 to 38% too small, and those of square-planar gold(III) up to 1.9 mm/s off, most of all where the measured one is near zero.", "At Mg, Hf and In, a coarser mesh of k-points may change the gradient by up to a quarter, or by 0.04 × 10²¹ V/m² where it is small."]}, "run_times": {"this_property": ["r²SCAN single point with electric field gradients (4 atoms, 12,500 k-points): 3.8 min on 4 vCPUs (Intel Xeon).", "r²SCAN single point with electric field gradients on a coarser k-mesh as a check (4 atoms, 4,732 k-points): 54 s on 4 vCPUs (Intel Xeon).", "r²SCAN single point (4 atoms, 2,700 k-points): 45 s on 4 vCPUs (AMD EPYC).", "Together these used 22 vCPU-minutes."]}}